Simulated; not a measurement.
{"formula": "MgNiP2O7", "space_group": "C2", "property": "Bader charges", "method": {"name": "r²SCAN+U (U = 2.4 eV on Ni), with Bader's analysis of the density", "program": "our DFT code", "known_error": "In our tests on over 100 crystals, our DFT code's and VASP's mean charges of an element differed by 0.01 e in the median, and by about 0.3 e at most, in perchlorates, where our DFT code's match a calculation with all the electrons."}, "notes": ["Sites are numbered by element in the order of the structure's list, and are given only where an element's atoms differ by 0.05 e or more.", "A Bader charge is not an oxidation state: in a salt it's usually smaller, and in an alloy it also counts how the atoms share the space.", "Our own script averages the atoms' charges, and gives any maximum of the density on a bond between two like atoms of a non-metal or metalloid to those atoms.", "The remaining notes are on the crystal's structure and ground state.", "In our tests on oxides of divalent Mn or Ni, the gap in r²SCAN with a U was mostly too narrow, by up to 1.8 eV.", "r²SCAN+U can choose the wrong magnetic order, or give one to a crystal that really has none."], "structure": {"cell": {"a": 6.446, "b": 8.27, "c": 4.492, "beta": 103.3}, "sites": [["Mg", "2a", 0, 0, 0], ["Ni", "2a", 0, 0.3737, 0], ["P", "4c", 0.2197, 0.692, 0.407], ["O", "2b", 0, 0.7093, 0.5], ["O", "4c", 0.12, 0.1867, 0.2854], ["O", "4c", 0.2216, 0.5372, 0.2256], ["O", "4c", 0.2333, 0.8433, 0.2179]], "relaxed_in": "r²SCAN+U (U = 2.4 eV on Ni)", "starting_structure": "a calculated one from the Materials Project"}, "values": {"mean_charges_e": {"Mg": 1.79, "Ni": 1.44, "P": 3.91, "O": -1.58}, "charges_of_unlike_sites_e": {"O1": -1.65, "O2": -1.57, "O3": -1.56, "O4": -1.57}, "mean_basin_volumes_Å3": {"Mg": 5.0, "Ni": 9.4, "P": 2.6, "O": 13.8}}, "ground_state": {"method": "r²SCAN+U", "program": "our DFT code", "energy_above_hull_meV_per_atom": 7, "magnetic_order": "antiferromagnetic"}, "run_times": {"this_property": ["Our DFT code, r²SCAN+U single point with Bader charges (22 atoms, 180 k-points, spin-polarised): 60 s on 16 vCPUs (AMD EPYC)."]}}